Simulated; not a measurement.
{"formula": "K2AgSb", "space_group": "Cmcm", "property": "Seebeck coefficient against doping and temperature", "of": {"carriers": "holes"}, "method": {"name": "Boltzmann equation at a constant relaxation time, on r²SCAN's bands with spin–orbit coupling and without rVV10", "program": "The DFT code and BoltzTraP2 26.3.1", "known_error": "In our only tests with gaps over 1 eV in r²SCAN, on three oxides and TiCoSb, whose gaps reach 2.2 eV, it fell short of all 14 measured coefficients, typically by a third."}, "notes": ["BoltzTraP2 interpolated the bands from 170 k-points that symmetry leaves distinct, and misses further points near the edges by about 1 meV.", "Each mass is that of one parabolic band with as many holes and the same conductivity or Seebeck coefficient.", "The values without an axis are for grains of all orientations side by side.", "While one sign of carrier conducts, the coefficient depends on how the relaxation time changes with energy, and not on its length. The second set of values has scattering in proportion to the density of states, which in doped crystals missed measurements by more, nearly always falling short, and sometimes had the wrong sign.", "Doping only moves the Fermi level in the static crystal's bands, which is crude at 10²¹ per cm³. Phonon drag and polarons are left out, and whether the crystal can be so doped or so heated isn't calculated.", "The remaining notes are on the crystal's structure and ground state.", "The gap in r²SCAN+rVV10 is typically 20 to 30% too narrow, by our tests."], "caution": "Some of these results are doubtful; see the notes after them.", "values": {"net_doping_per_cm3": [1e+18, 1e+19, 1e+20, 1e+21], "seebeck_coefficient_microvolt_per_K": {"300 K": [608, 412, 236, 126], "600 K": [752, 554, 360, 182], "900 K": [795, 608, 410, 218]}, "seebeck_coefficient_with_scattering_by_density_of_states_microvolt_per_K": {"300 K": [502, 306, 125, 24], "600 K": [641, 443, 251, 106], "900 K": [591, 529, 336, 168]}, "seebeck_coefficient_by_axis_microvolt_per_K": {"a": {"300 K": [578, 382, 204, 104], "600 K": [720, 522, 328, 157], "900 K": [768, 578, 381, 192]}, "b": {"300 K": [627, 431, 254, 135], "600 K": [767, 570, 374, 192], "900 K": [817, 624, 426, 234]}, "c": {"300 K": [621, 425, 248, 131], "600 K": [761, 563, 368, 186], "900 K": [790, 610, 412, 218]}}, "conductivity_over_relaxation_time_1e18_per_ohm_m_s": {"300 K": [0.013, 0.13, 1.2, 9.6], "600 K": [0.0091, 0.091, 0.89, 7.8], "900 K": [0.0074, 0.073, 0.73, 6.8]}, "conductivity_over_relaxation_time_by_axis_1e18_per_ohm_m_s": {"a": {"300 K": [0.013, 0.13, 1.2, 7.0], "600 K": [0.0071, 0.071, 0.68, 5.3], "900 K": [0.005, 0.05, 0.49, 4.2]}, "b": {"300 K": [0.011, 0.11, 1.1, 9.6], "600 K": [0.0089, 0.089, 0.88, 8.1], "900 K": [0.0077, 0.077, 0.77, 7.3]}, "c": {"300 K": [0.015, 0.15, 1.4, 12], "600 K": [0.011, 0.11, 1.1, 10], "900 K": [0.0095, 0.094, 0.93, 8.7]}}, "undoped_seebeck_coefficient_microvolt_per_K": {"900 K": -647}, "undoped_seebeck_coefficient_with_scattering_by_density_of_states_microvolt_per_K": {"900 K": -787}, "undoped_seebeck_coefficient_by_axis_microvolt_per_K": {"a": {"900 K": -580}, "b": {"900 K": -378}, "c": {"900 K": -733}}, "undoped_conductivity_over_relaxation_time_1e18_per_ohm_m_s": {"900 K": 0.0017}, "undoped_conductivity_over_relaxation_time_by_axis_1e18_per_ohm_m_s": {"a": {"900 K": 0.00091}, "b": {"900 K": 0.00085}, "c": {"900 K": 0.0034}}, "undoped_carriers_of_each_sign_per_cm3": {"900 K": 2.8e+16}, "fermi_level_below_the_valence_band_top_eV": {"300 K": [-0.11, -0.05, 0.02, 0.11], "600 K": [-0.31, -0.19, -0.07, 0.07], "900 K": [-0.53, -0.35, -0.17, 0.02]}, "conductivity_mass_in_electron_masses": {"300 K": [2.2, 2.2, 2.3, 2.9], "600 K": [3.1, 3.1, 3.2, 3.6], "900 K": [3.8, 3.8, 3.9, 4.2]}, "seebeck_mass_in_electron_masses": {"300 K": [2.4, 2.5, 2.8, 4.8], "600 K": [3.7, 3.7, 3.8, 4.1], "900 K": [3.7, 3.7, 3.8, 3.7]}, "highest_power_factor_over_relaxation_time_1e10_W_per_m_K2_s": {"300 K": 15, "600 K": 26, "900 K": 32}, "doping_at_that_power_factor_per_cm3": {"300 K": 1e+21, "600 K": 1e+21, "900 K": 1e+21}, "seebeck_coefficient_at_that_power_factor_microvolt_per_K": {"300 K": 126, "600 K": 182, "900 K": 218}, "gap_of_these_bands_eV": 1.4}, "structure": {"cell": {"a": 10.384, "b": 8.283, "c": 6.199}, "sites": [["K", "8g", 0.1719, 0.3526, 0.25], ["Ag", "4a", 0, 0, 0], ["Sb", "4c", 0, 0.7338, 0.25]], "relaxed_in": "r²SCAN+rVV10", "starting_structure": "a measured one from the Crystallography Open Database"}, "ground_state": {"method": "r²SCAN+rVV10", "program": "dft", "energy_above_hull_meV_per_atom": 0, "magnetic_order": "none"}, "notes_on_the_results": {"notes": ["The undoped crystal's own electrons and holes change the coefficient by 10 μV/K or more up to 10¹⁸ per cm³ at 900 K, and the second set's often at heavier doping and lower temperature too. Those values hang on the gap, and on giving electrons and holes the same relaxation time. r²SCAN usually makes a gap too narrow. HSE06 gives these bands a gap of 1.67 eV.", "The bands have a gap of 1.40 eV, against a gap of 1.43 eV without spin–orbit coupling.", "Within 0.3 eV of their top, the valence bands have maxima at the zone-boundary point k = (1, 0, 0) (one valley), at a point near k = (0.37, 0.43, 0.45) (2 valleys, 0.13 eV lower), at the zone-boundary point k = (0.5, 0.5, 0.5) (2 valleys, 0.15 eV lower) and at the zone-boundary point k = (0, 0, 0.5) (one valley, 0.23 eV lower). Here k is in the reciprocal axes of the conventional cell. Valleys with a barrier of under 15 meV between them count as one.", "The undoped values hang on the gap, and the coefficient above all on the assumption that electrons and holes have the same relaxation time. At 900 K they hold only for a perfect crystal, since a real one's defects can outnumber so few carriers. At 300 and 600 K the gap is too wide for the sums to give them.", "The highest power factor is sought among the dopings of 10¹⁷ to 10²¹ per cm³ that give the coefficient the carriers' own sign, and leave the Fermi level within 0.5 eV of the gap. At 300, 600 and 900 K it is still rising at one of those limits.", "The remaining notes are on the crystal's structure and ground state.", "The crystal's relaxation began in space group C222_1 with 8 atoms in the primitive cell, and ended within 0.03 Å of the higher symmetry of space group Cmcm."]}, "run_times": {"this_property": ["r²SCAN single point, 2 runs (8 atoms): 9 s (36 k-points) and 12 s (144 k-points) on 4 vCPUs (AMD EPYC).", "r²SCAN single point with band energies, 2 runs (8 atoms, 36 k-points): 9 s (bands at 32 k-points) and 15 s (bands at 67 k-points) on 4 vCPUs (AMD EPYC).", "r²SCAN+SOC single point with band energies, 3 runs (8 atoms, 36 k-points): from 11 s (bands at 32 k-points) to 24 s (bands at 130 k-points) on 16 vCPUs (AMD EPYC), summing to 46 s.", "BoltzTraP2, band interpolation and Boltzmann transport (8 atoms, 9 bands, 170 irreducible k-points): 5 s on 4 vCPUs (AMD EPYC).", "BoltzTraP2, band interpolation and search for valleys (8 atoms, 9 bands, 170 irreducible k-points): 3 s on 4 vCPUs (AMD EPYC).", "Together these used 16 vCPU-minutes."]}}